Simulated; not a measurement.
{"formula": "EuIrGe2", "space_group": "Cmcm", "property": "Bader charges", "method": {"name": "r²SCAN, with Bader's analysis of the density", "program": "our DFT code", "known_error": "In our tests on over 100 crystals, our DFT code's and VASP's mean charges of an element differed by 0.01 e in the median, and by about 0.3 e at most, in perchlorates, where our DFT code's match a calculation with all the electrons."}, "notes": ["Sites are numbered by element in the order of the structure's list, and are given only where an element's atoms differ by 0.05 e or more.", "A Bader charge is not an oxidation state: in a salt it's usually smaller, and in an alloy it also counts how the atoms share the space.", "Our own script averages the atoms' charges, and gives any maximum of the density on a bond between two like atoms of a non-metal or metalloid to those atoms.", "Electrons between the atoms, as in an electride, count as an atom's unless the density has a maximum there.", "The values leave out spin–orbit coupling.", "The remaining notes are on the crystal's structure and ground state.", "r²SCAN puts Eu's filled 4f levels too high, which narrows the gap of a compound of divalent Eu or closes it, and its volume can be 5% too small. It also binds trivalent Eu too weakly, by about 0.6 eV for each Eu atom beyond its usual error, in our test against measurement.", "r²SCAN can choose the wrong magnetic order in a metal."], "structure": {"cell": {"a": 4.43, "b": 17.299, "c": 4.281}, "sites": [["Eu", "4c", 0, 0.1068, 0.25], ["Ir", "4c", 0, 0.3199, 0.25], ["Ge", "4c", 0, 0.4588, 0.25], ["Ge", "4c", 0, 0.7518, 0.25]], "relaxed_in": "r²SCAN", "starting_structure": "a calculated one from the Materials Project"}, "values": {"mean_charges_e": {"Eu": 1.42, "Ir": -1.24, "Ge": -0.09}, "charges_of_unlike_sites_e": {"Ge1": -0.49, "Ge2": 0.31}, "mean_basin_volumes_Å3": {"Eu": 19.5, "Ir": 23.4, "Ge": 19.5}}, "ground_state": {"method": "r²SCAN", "program": "our DFT code", "energy_above_hull_meV_per_atom": 0, "magnetic_order": "antiferromagnetic"}, "run_times": {"this_property": ["Our DFT code, r²SCAN single point with Bader charges (16 atoms, 288 k-points, spin-polarised): 1.8 min on 16 vCPUs (AMD EPYC)."]}}